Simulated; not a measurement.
{"formula": "VMnAlB2", "space_group": "Amm2", "property": "relaxed structure and formation energy", "method": {"name": "r²SCAN", "program": "dft", "known_error": "On magnetic metals in our tests, it missed measured formation enthalpies by 0.08 eV per atom and volumes by 2% on average. Its competing phases and elements may have used any of our builds. Put on one zero, their energies agreed within 0.13 meV per atom in nine of ten, but about one magnetic run in fifty ended in another state."}, "notes": ["A learned potential took the relaxation's first steps, and DFT finished it. No distortion of lower symmetry was looked for, except any that an order of spins or orbitals brings, so the crystal may be unstable against one.", "The hull is built from a list of measured and predicted phases of these elements, in the same method. Most of those were relaxed by a learned potential and then loosely by DFT, which in a few left the potential's cell as it was.", "In our tests the cohesive energies of 22 transition metals missed by 0.4 eV per atom on average, and a compound carries its elements' errors in proportion.", "The states at the Fermi level are averaged over about 0.1 eV.", "A label such as B1 counts that element's sites, in the structure's order.", "Our list of phases has no other structure of this formula, so none was compared.", "r²SCAN can give a metal moments that are too large, or that the real one lacks, and can choose the wrong order."], "structure": {"cell": {"a": 3.072, "b": 2.952, "c": 10.975}, "sites": [["V", "2a", 0, 0, 0], ["Mn", "2a", 0, 0, 0.2934], ["Al", "2b", 0.5, 0, 0.6483], ["B", "2b", 0.5, 0, 0.4427], ["B", "2b", 0.5, 0, 0.8555]], "relaxed_in": "r²SCAN", "before_relaxation": {"source": "a calculated one from the Open Quantum Materials Database", "space_group": "Amm2", "cell": {"a": 2.968, "b": 2.933, "c": 11.067}, "sites": [["V", "2a", 0, 0, 0], ["Mn", "2a", 0, 0, 0.2938], ["Al", "2b", 0.5, 0, 0.6483], ["B", "2b", 0.5, 0, 0.4396], ["B", "2b", 0.5, 0, 0.8527]]}}, "values": {"formation_energy_eV_per_atom": -0.526, "energy_above_hull_meV_per_atom": 81, "cohesive_energy_eV_per_atom": 5.3, "band_gap_eV": 0.0, "states_at_fermi_level_per_eV_per_atom": 0.53, "unenhanced_sommerfeld_coefficient_mJ_per_K2_per_mol_of_atoms": 1.24, "density_g_per_cm3": 5.15, "volume_Å3_per_atom": 9.95, "magnetic_order": "antiferromagnetic", "kind_of_order_is_decided_in_this_method": true, "net_moment_μB_per_formula_unit": 0.0, "dimensions_of_bonding": 3, "is_polar": true, "nearest_neighbours_Å": {"B–B": 1.76, "V–B": 2.21, "Mn–B": 2.24, "Al–B": 2.26}, "neighbours": {"V": "6 B (2 at 2.21 and 4 at 2.22 Å), 4 Al at 2.68 Å, 2 Mn at 2.71 Å and 4 V (2 at 2.95 and 2 at 3.07 Å)", "Mn": "6 B (4 at 2.24 and 2 at 2.25 Å), 4 Al at 2.66 Å, 2 V at 2.71 Å and 4 Mn (2 at 2.95 and 2 at 3.07 Å)", "Al": "2 B at 2.26 and 2.27 Å (180° apart), 4 Mn at 2.66 Å and 4 V at 2.68 Å", "B1": "2 B at 1.76 Å (114° apart), 4 V at 2.22 Å, 2 Mn at 2.25 Å and 1 Al at 2.26 Å", "B2": "2 B at 1.76 Å (114° apart), 2 V at 2.21 Å, 4 Mn at 2.24 Å and 1 Al at 2.27 Å"}, "shortest_distances_of_other_pairs_Å": {"Al–Al": 2.95}, "lowest_mixture_of_other_formulas": [{"formula": "VMn2B4", "space_group": "Immm", "share_of_atoms": 0.35, "formation_energy_eV_per_atom": -0.628, "structure_is_by_analogy": true}, {"formula": "V3B4", "space_group": "P-4m2", "share_of_atoms": 0.35, "formation_energy_eV_per_atom": -0.882, "structure_is_from": "our own calculations"}, {"formula": "Mn3Al5", "space_group": "I4/mmm", "share_of_atoms": 0.213, "formation_energy_eV_per_atom": -0.283, "structure_is_from": "Alexandria"}, {"formula": "Mn3Al10", "space_group": "P6_3/mmc", "share_of_atoms": 0.087, "formation_energy_eV_per_atom": -0.214, "structure_is_from": "the Materials Project"}], "energy_above_that_mixture_meV_per_atom": 81}, "notes_on_the_results": {"notes": ["The formation energy is relative to bcc V, antiferromagnetic δ-Mn (lower in r²SCAN than its usual form), fcc Al and α-rhombohedral B."]}, "run_times": {"relaxation_and_ground_state": ["The learned potential PET-OMat, first guess at the structure, which DFT may not use (5 atoms): 11 s on 4 vCPUs (AMD EPYC).", "r²SCAN single point, 12 runs: from 4 s (5 atoms, 216 k-points, spin-polarised) to 20 s (5 atoms, 1,728 k-points, spin-polarised) on 4 vCPUs (AMD EPYC), summing to 2.6 min.", "r²SCAN single point, 7 runs (spin-polarised): from 8 s (10 atoms, 486 k-points, light settings) to 30 s (20 atoms, 384 k-points, light settings) on 16 vCPUs (AMD EPYC), summing to 97 s.", "r²SCAN relaxation, 3 runs (spin-polarised): from 12 s (5 atoms, 800 k-points, 7 steps) to 18 s (10 atoms, 384 k-points, 6 steps) on 16 vCPUs (AMD EPYC), summing to 42 s.", "r²SCAN single point with band energies (10 atoms, 882 k-points, bands at 582 k-points, spin-polarised): 28 s on 16 vCPUs (AMD EPYC).", "Together these used 56 vCPU-minutes."]}}